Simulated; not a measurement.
{"formula": "AgCu2F8", "space_group": "P2_1/c", "property": "refractive index and optical absorption", "method": {"name": "r²SCAN by independent particles, moved to HSE06's gap, without excitons, local fields, phonons or spin–orbit coupling", "program": "dft", "known_error": "We have no test on magnets, and in our tests on 54 other crystals with direct gaps over 1.2 eV, it missed the refractive index measured below the gap by 3% on average."}, "notes": ["The onsets share the error of HSE06's gap. We have no test on such magnets, and in our tests on 44 magnetic insulators of 3d metals HSE06 missed the measured gap by 0.7 eV on average.", "The remaining notes are on the crystal's structure and ground state.", "r²SCAN can choose the wrong magnetic order, or give one to a crystal that really has none."], "caution": "Some of these results are doubtful; see the notes after them.", "values": {"refractive_index_at_long_wavelengths": 1.98, "electronic_permittivity": 3.91, "refractive_index_at_589_nm": 2.18, "refractive_index_at_589_nm_by_polarisation": {"at 13° from a": 1.76, "along b": 2.26, "at 50° from c": 2.46}, "birefringence_at_long_wavelengths": 0.534, "birefringence_at_589_nm": 0.702, "abbe_number": null, "onset_of_direct_absorption_at_1_per_μm_eV": 2.6, "onset_above_band_gap_eV": 0.03, "onset_of_direct_absorption_at_10_per_μm_eV": 2.88, "direct_absorption_at_589_nm_per_μm": 0, "efficiency_of_an_ideal_solar_cell_0.5_μm_thick_by_direct_absorption_percent": 10.5}, "structure": {"cell": {"a": 5.097, "b": 10.473, "c": 6.442, "beta": 127.36}, "sites": [["Ag", "2a", 0, 0, 0], ["Cu", "4e", 0.2786, 0.1871, 0.5478], ["F", "4e", -0.0034, 0.7165, 0.724], ["F", "4e", 0.1028, 0.0443, 0.3603], ["F", "4e", 0.4513, 0.1755, 0.2387], ["F", "4e", 0.4565, 0.5909, 0.6706]], "relaxed_in": "r²SCAN", "starting_structure": "a guess, made by putting other elements into another crystal's structure, and relaxing or resizing it with learned potentials"}, "ground_state": {"method": "r²SCAN", "program": "dft", "energy_above_hull_meV_per_atom": 107, "magnetic_order": "antiferromagnetic"}, "notes_on_the_results": {"notes": ["Every transition is moved up by 1.71 eV, which makes the least direct gap 2.59 eV, as in HSE06. The band gap in HSE06 is 2.57 eV, and without phonons nothing is absorbed between the two.", "The transition across r²SCAN's least direct gap is forbidden or nearly so: its Kane energy 2|p|²/m is under 0.01 eV. No transition at that point up to 3.0 eV higher has a mean Kane energy of 1 eV.", "The polarisations' onsets lie close together: their spread, from where one reaches 1 per μm to where all do, is 0.03 eV.", "Up to 10 eV, the mean ε₂, smoothed by 0.1 eV, has peaks of 5.3 at 3.1 eV, 3.6 at 4.4 eV and 3.9 at 6.3 eV.", "The mean index rises by 0.3252 from 656 to 486 nm, for an Abbe number of 3.6, which doesn't count, since the crystal absorbs at or near those wavelengths.", "Sunlight (AM1.5G) offers 5.4 mA/cm² above the band gap of 2.57 eV, of which a film 500 nm thick on a mirror, with no reflection at its front, absorbs 5.0. With only the radiative loss of a perfect absorber with that gap, a film's efficiency would be 10.5%. That is as uncertain as the absorption near the edge.", "The shift exceeds the gap that it corrects, so the strength of the absorption near the edge is uncertain. Where that absorption is strong, the index is uncertain too, even at long wavelengths. In a magnet one shift for all transitions is crude, and those within an ion's own shell, which colour many such crystals, are missing. Local fields would lower the index and the absorption most for light polarised perpendicular to its chains.", "The remaining notes are on the crystal's structure and ground state.", "Without a U, the gap in r²SCAN of a compound with moments on an open d shell can be several times too narrow."]}, "run_times": {"this_property": ["HSE06 single point with band energies (44 atoms, 16 k-points, bands at 5 k-points, spin-polarised): 1.9 min on 32 vCPUs (AMD EPYC).", "r²SCAN single point with independent-particle optics (44 atoms, 72 k-points, 348 bands, k·p interpolation between the k-points, spin-polarised): 5.4 min on 16 vCPUs (AMD EPYC).", "r²SCAN single point with independent-particle optics (44 atoms, 72 k-points, 1 k-point for the optics, 55 empty bands, spin-polarised): 5.2 min on 16 vCPUs (AMD EPYC).", "Together these used 3.8 vCPU-hours."]}}